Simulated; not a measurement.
{"material": "amorphous SiO₂/largely crystalline HfO₂ with an oxide layer of 75% Sn and 25% Nb", "family": "dipole layers between amorphous silica and largely crystalline hafnia", "design": {"dopant": "Sn", "codopant": "Nb", "share": 25}, "added_cations_1e14_per_cm2": {"Nb": 1.81, "Sn": 5.44}, "method": "Learned potentials made this structure. NEP89 quenched the two films, and PET-MAD relaxed them, and then, with every mass set to 25 u, melted the middle of the stack at 5000 K, held it at 3200 K for 4.5 ps, cooled it to 1400 K in 9 ps and then to 100 K, and relaxed it. r²SCAN at 500 eV (PAW, Γ point, dipole correction) then relaxed it for up to 12 steps, towards 0.12 eV/Å. Atoms tagged 0 stayed where the potentials put them, and those tagged 2 moved as one body. The undoped stacks' and crystalline oxides' values were calculated beforehand in the DFT code, with the same PAW files. A threshold shift is the vacuum step of a blank, which is the same stack with a layer of HfO₂, less this stack's.", "check_against_measurements": "This method missed its check: for six elements, differences between mean shifts were 0.32 V off, where 0.25 was allowed and predicting no change gives 0.44. That supports a large change's direction, and not its size. The other quantities are unchecked. No measured shift was compared for Nb. No measured shift was compared for Sn.", "limits": "There is no silicon channel, gate metal or fixed charge, and the layer was put at the interface by hand. The potentials have no explicit long-range electrostatics. PET-MAD's energies favour large dipoles more than r²SCAN's do, so it probably exaggerates differences between layers. The slab's free faces can set its gap. The melt's height is fixed by an assumed volume for each oxide, which the added thickness mostly repeats.", "note": "This is one small glass. Its step scatters from glass to glass by 0.6 to 1.2 V, depending on the layer, so only the mean of many is a prediction. A state's shares are as the DFT code divides it among the atoms, and another division would give other shares.", "zero_of_the_shifts": "The blank only adds HfO₂ to HfO₂, which should shift nothing, yet its vacuum step lies 0.26 ± 0.05 V from that of the stack with no layer, for an unknown cause. So the zero of these shifts is unsure by about that much, and those from the blank were mostly more negative than the measured ones. This layer's mean shift is negative from the blank and positive from the stack with no layer, so the calculation doesn't show which way it moves a threshold.", "threshold_shift_of_all_cells_V": {"mean": -0.129, "standard_error": 0.076, "cells": 112, "mean_from_the_stack_with_no_layer": 0.129}, "r2SCAN": {"vacuum_step_hafnia_less_silica_eV": -1.122, "slab_gap_eV": 3.246, "highest_filled_state_shares": {"Si": 0.0, "O": 0.95, "Hf": 0.04, "Sn": 0.0, "Nb": 0.0}, "lowest_empty_state_shares": {"Si": 0.02, "O": 0.56, "Hf": 0.04, "Sn": 0.31, "Nb": 0.07}, "threshold_shift_V": -0.791, "largest_force_left_eV_per_angstrom": 0.111, "dopants": {"Nb": {"effective_coordination_number": 4.28, "oxygen_bond_angstrom": 1.907, "share_of_its_oxygens_on_Si": 0.11, "share_of_its_oxygens_on_Hf": 0.44}, "Sn": {"effective_coordination_number": 5.13, "oxygen_bond_angstrom": 2.033, "share_of_its_oxygens_on_Si": 0.25, "share_of_its_oxygens_on_Hf": 0.5}}, "Si_O_Si_bridges": 44, "oxygens_on_one_Si": 8, "O_O_bonds": 0}, "structure_from_the_learned_potentials": {"cell_angstrom": [10.5, 10.5, 30.0], "elements": "Si Si O O O O Si Si O Si Si Si O O Si O O O O O Si Si Si O Si Si O O Si Si O Si O O O O O Si Si O O O O O O O O O O O Si O Si O O O Si O O O Si O O O O O O O O Si Si O O O O O O O O Hf Hf O Hf Hf O O Hf O O Hf Hf O O O Hf O O O O O O O Hf O O Hf Hf Hf Hf O O Hf Hf O O O Hf Hf O O O O O O Hf O O Hf Hf O O O O Hf O O Hf O O O Hf O Hf O O O O O O O O Sn O Sn Sn O O O O O O Nb Sn O Nb Sn O O Sn", "tags": "0101000101110111110101010110000011101111000110111011010110100001100110101222221122222221122112121212111111122221122122211121221212122111112211111111111111111111111111111", "positions_angstrom": [[0.085, 1.847, 6.548], [1.068, 8.175, 9.559], [5.733, 1.923, 9.21], [0.219, 1.963, 12.181], [9.48, 2.924, 5.917], [9.494, 8.159, 6.488], [8.336, 3.964, 6.544], [2.016, 9.03, 12.267], [6.788, 7.422, 6.258], [3.085, 3.325, 11.67], [6.846, 2.226, 10.385], [1.471, 1.389, 13.076], [6.843, 3.628, 5.969], [4.18, 6.559, 12.174], [4.718, 7.977, 11.606], [2.739, 5.672, 14.367], [6.198, 8.24, 12.21], [1.475, 10.268, 13.154], [8.656, 5.58, 6.439], [5.27, 5.776, 14.451], [0.212, 9.227, 6.839], [0.142, 3.483, 11.614], [4.4, 2.756, 8.815], [9.508, 4.31, 12.422], [8.275, 7.118, 6.92], [8.803, 7.242, 9.984], [1.429, 9.156, 10.776], [4.267, 8.167, 5.477], [3.259, 9.254, 6.227], [3.869, 7.798, 8.595], [1.657, 8.867, 6.116], [5.261, 3.991, 6.23], [7.598, 2.105, 13.852], [8.24, 5.954, 10.724], [8.721, 8.188, 13.435], [4.216, 2.88, 5.605], [3.641, 9.059, 12.168], [6.626, 0.996, 13.067], [6.888, 5.735, 14.595], [3.665, 3.294, 10.155], [1.594, 2.156, 5.999], [10.28, 0.24, 6.352], [2.362, 7.375, 9.023], [4.734, 7.958, 9.974], [1.457, 7.628, 12.834], [8.092, 7.309, 8.54], [8.289, 1.721, 9.797], [5.272, 0.611, 13.863], [7.171, 3.703, 11.036], [3.715, 9.208, 7.797], [8.071, 4.807, 11.82], [8.414, 8.562, 10.832], [5.203, 6.975, 6.156], [7.408, 5.524, 13.099], [8.313, 3.641, 8.124], [7.683, 10.344, 12.666], [7.74, 8.791, 12.284], [0.012, 2.103, 8.15], [10.413, 7.098, 9.884], [4.516, 6.73, 7.595], [3.172, 1.799, 6.276], [5.078, 5.465, 5.53], [3.427, 1.845, 7.887], [1.642, 4.114, 11.707], [10.134, 3.605, 10.092], [3.462, 0.288, 5.719], [4.916, 3.97, 7.842], [0.51, 5.102, 15.377], [6.133, 1.5, 11.626], [9.313, 2.744, 9.018], [4.064, 5.533, 13.41], [0.502, 9.185, 8.458], [0.399, 2.376, 20.275], [4.295, 4.217, 22.711], [1.818, 2.462, 24.468], [4.627, 5.966, 24.522], [9.877, 2.459, 24.523], [1.819, 5.964, 24.469], [5.626, 9.457, 20.712], [1.291, 0.995, 16.366], [3.184, 9.463, 22.995], [7.067, 9.465, 24.467], [5.772, 7.712, 24.097], [0.521, 4.209, 24.098], [4.295, 0.714, 22.712], [1.767, 7.714, 22.51], [0.52, 7.71, 24.097], [7.729, 7.067, 18.771], [8.287, 0.788, 18.919], [0.523, 0.71, 24.098], [8.435, 9.462, 22.995], [10.398, 7.641, 18.906], [5.532, 5.79, 20.365], [9.547, 0.711, 22.71], [4.195, 2.343, 19.398], [7.018, 7.71, 22.51], [2.929, 0.735, 18.917], [1.818, 9.462, 24.468], [0.358, 9.54, 20.494], [7.069, 5.965, 24.47], [3.898, 3.631, 15.928], [2.914, 9.501, 20.866], [6.741, 4.147, 20.392], [6.242, 1.942, 16.34], [5.606, 2.418, 20.823], [1.44, 7.731, 20.394], [1.553, 4.236, 20.372], [3.184, 5.966, 22.996], [5.77, 0.713, 24.098], [4.626, 9.463, 24.522], [7.065, 2.462, 24.467], [4.21, 9.521, 19.236], [9.436, 9.51, 18.901], [9.878, 5.96, 24.52], [1.767, 4.213, 22.512], [7.23, 4.451, 15.533], [8.434, 2.46, 22.996], [8.435, 5.961, 22.995], [4.624, 2.466, 24.523], [8.145, 9.31, 20.616], [2.84, 2.409, 20.929], [3.145, 0.413, 16.14], [9.545, 4.209, 22.712], [8.17, 2.493, 20.791], [3.185, 2.465, 22.995], [7.017, 0.712, 22.511], [0.385, 5.96, 20.77], [5.77, 4.214, 24.099], [9.346, 2.625, 18.957], [7.015, 4.214, 22.512], [8.093, 5.952, 20.938], [1.767, 0.715, 22.51], [9.546, 7.712, 22.708], [6.676, 7.587, 20.469], [5.368, 5.918, 17.291], [2.862, 6.04, 20.777], [6.848, 0.672, 20.374], [0.33, 0.384, 18.213], [4.296, 7.715, 22.709], [9.877, 9.46, 24.522], [1.515, 0.682, 20.345], [5.321, 7.803, 18.922], [3.94, 6.12, 18.916], [8.151, 4.296, 18.924], [0.151, 4.391, 18.818], [1.38, 1.974, 14.567], [9.759, 0.404, 15.493], [2.827, 7.867, 18.899], [1.496, 2.814, 17.087], [9.032, 2.569, 16.889], [4.085, 4.075, 12.701], [9.405, 5.926, 19.322], [7.291, 10.341, 15.412], [8.918, 8.988, 15.261], [6.556, 7.652, 17.196], [7.354, 7.103, 15.398], [2.538, 5.718, 17.269], [8.378, 8.864, 17.204], [0.24, 8.204, 15.552], [5.666, 3.55, 18.598], [2.807, 1.838, 12.243], [8.14, 1.594, 15.609], [1.011, 6.773, 14.504], [5.193, 9.158, 16.901], [2.137, 4.353, 16.185], [5.697, 3.979, 16.674], [3.168, 4.131, 19.108], [5.421, 0.696, 18.889], [5.107, 0.297, 15.796]]}, "structure_after_r2SCAN": {"cell_angstrom": [10.5, 10.5, 30.0], "elements": "Si Si O O O O Si Si O Si Si Si O O Si O O O O O Si Si Si O Si Si O O Si Si O Si O O O O O Si Si O O O O O O O O O O O Si O Si O O O Si O O O Si O O O O O O O O Si Si O O O O O O O O Hf Hf O Hf Hf O O Hf O O Hf Hf O O O Hf O O O O O O O Hf O O Hf Hf Hf Hf O O Hf Hf O O O Hf Hf O O O O O O Hf O O Hf Hf O O O O Hf O O Hf O O O Hf O Hf O O O O O O O O Sn O Sn Sn O O O O O O Nb Sn O Nb Sn O O Sn", "tags": "0101000101110111110101010110000011101111000110111011010110100001100110101222221122222221122112121212111111122221122122211121221212122111112211111111111111111111111111111", "positions_angstrom": [[0.085, 1.847, 6.548], [1.054, 8.153, 9.553], [5.733, 1.923, 9.21], [0.203, 1.918, 12.274], [9.48, 2.924, 5.917], [9.494, 8.159, 6.488], [8.336, 3.964, 6.544], [1.936, 8.894, 12.319], [6.788, 7.422, 6.258], [3.081, 3.215, 11.684], [6.857, 2.16, 10.378], [1.447, 1.28, 13.138], [6.843, 3.628, 5.969], [4.139, 6.409, 12.075], [4.658, 7.868, 11.605], [2.716, 5.515, 14.286], [6.138, 8.099, 12.211], [1.428, 10.16, 13.195], [8.656, 5.58, 6.439], [5.211, 5.692, 14.401], [0.212, 9.227, 6.839], [0.149, 3.418, 11.653], [4.4, 2.756, 8.815], [9.53, 4.294, 12.427], [8.275, 7.118, 6.92], [8.801, 7.184, 9.976], [1.391, 9.08, 10.815], [4.267, 8.167, 5.477], [3.259, 9.254, 6.227], [3.869, 7.798, 8.595], [1.657, 8.867, 6.116], [5.261, 3.991, 6.23], [7.574, 1.841, 13.914], [8.247, 5.89, 10.717], [8.607, 7.956, 13.421], [4.216, 2.88, 5.605], [3.566, 8.887, 12.251], [6.581, 0.821, 13.046], [6.797, 5.452, 14.573], [3.632, 3.211, 10.162], [1.594, 2.156, 5.999], [10.28, 0.24, 6.352], [2.362, 7.375, 9.023], [4.71, 7.964, 9.98], [1.314, 7.514, 12.87], [8.092, 7.309, 8.54], [8.298, 1.682, 9.765], [5.234, 0.389, 13.826], [7.192, 3.631, 11.018], [3.715, 9.208, 7.797], [8.081, 4.733, 11.8], [8.386, 8.477, 10.838], [5.203, 6.975, 6.156], [7.356, 5.334, 13.091], [8.313, 3.641, 8.124], [7.641, 10.184, 12.637], [7.682, 8.633, 12.28], [0.012, 2.103, 8.15], [10.408, 7.056, 9.848], [4.516, 6.73, 7.595], [3.172, 1.799, 6.276], [5.078, 5.465, 5.53], [3.427, 1.845, 7.887], [1.653, 4.034, 11.738], [10.14, 3.544, 10.13], [3.462, 0.288, 5.719], [4.916, 3.97, 7.842], [0.491, 4.608, 15.116], [6.153, 1.422, 11.622], [9.313, 2.744, 9.018], [4.032, 5.418, 13.344], [0.502, 9.185, 8.458], [0.14, 1.882, 20.305], [4.005, 3.695, 22.68], [1.528, 1.94, 24.437], [4.337, 5.445, 24.491], [9.587, 1.938, 24.492], [1.528, 5.442, 24.438], [5.352, 8.956, 20.693], [1.204, 0.577, 16.415], [2.894, 8.942, 22.964], [6.777, 8.944, 24.436], [5.482, 7.191, 24.066], [0.23, 3.687, 24.067], [4.004, 0.193, 22.68], [1.477, 7.193, 22.479], [0.23, 7.188, 24.066], [7.494, 6.567, 18.732], [8.044, 0.298, 18.918], [0.233, 0.188, 24.067], [8.145, 8.941, 22.964], [10.147, 7.146, 18.91], [5.277, 5.308, 20.294], [9.257, 0.189, 22.679], [3.932, 1.843, 19.325], [6.727, 7.188, 22.479], [2.673, 0.215, 18.844], [1.528, 8.94, 24.437], [0.11, 9.04, 20.501], [6.779, 5.444, 24.439], [3.815, 3.211, 15.71], [2.648, 8.992, 20.822], [6.463, 3.647, 20.352], [6.16, 1.535, 16.327], [5.332, 1.912, 20.753], [1.192, 7.209, 20.367], [1.3, 3.739, 20.354], [2.893, 5.444, 22.964], [5.48, 0.191, 24.067], [4.336, 8.941, 24.491], [6.775, 1.94, 24.436], [3.945, 9.015, 19.219], [9.215, 9.045, 18.929], [9.588, 5.439, 24.489], [1.477, 3.691, 22.481], [7.045, 4.126, 15.467], [8.144, 1.938, 22.965], [8.144, 5.439, 22.964], [4.334, 1.945, 24.492], [7.876, 8.805, 20.588], [2.592, 1.866, 20.875], [3.057, 0.006, 16.076], [9.255, 3.687, 22.68], [7.888, 1.994, 20.772], [2.894, 1.944, 22.964], [6.727, 0.19, 22.48], [0.116, 5.452, 20.754], [5.479, 3.692, 24.068], [9.11, 2.117, 18.993], [6.724, 3.693, 22.481], [7.82, 5.446, 20.9], [1.477, 0.194, 22.479], [9.255, 7.19, 22.677], [6.421, 7.093, 20.43], [5.201, 5.468, 17.246], [2.595, 5.556, 20.736], [6.572, 0.17, 20.342], [0.12, -0.045, 18.252], [4.006, 7.193, 22.678], [9.587, 8.939, 24.491], [1.263, 0.181, 20.306], [5.102, 7.357, 18.841], [3.71, 5.607, 18.834], [7.89, 3.782, 18.898], [-0.1, 3.884, 18.815], [1.36, 1.79, 14.675], [9.712, -0.032, 15.502], [2.59, 7.343, 18.852], [1.476, 2.358, 17.158], [8.937, 2.14, 16.907], [4.124, 3.946, 12.673], [9.148, 5.421, 19.295], [7.209, 9.948, 15.401], [8.798, 8.551, 15.308], [6.37, 7.215, 17.163], [7.339, 6.75, 15.433], [2.417, 5.12, 17.155], [8.206, 8.444, 17.233], [0.059, 7.652, 15.593], [5.389, 3.079, 18.524], [2.775, 1.75, 12.304], [8.081, 1.177, 15.613], [0.928, 6.389, 14.407], [5.047, 8.675, 16.714], [2.019, 3.791, 16.016], [5.552, 3.55, 16.607], [2.94, 3.66, 19.148], [5.176, 0.178, 18.832], [5.039, -0.111, 15.731]]}, "run_times": ["melt and quench of 2 cells with the learned potential PET-MAD, 64 runs (169 atoms): 3,264 to 5,570 s each on 4 vCPUs (AMD EPYC, Intel Xeon).", "r²SCAN relaxation, 126 runs (169 atoms): 157 to 1,310 s each on 16 vCPUs (AMD EPYC, Intel Xeon).", "HSE06 single point, 3 runs (169 atoms): 434 to 859 s each on 16 vCPUs (AMD EPYC, Intel Xeon)."]}